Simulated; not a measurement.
{"formula": "Cu2SiS3", "space_group": "Cc", "property": "doping limits", "method": {"name": "r²SCAN supercells of the charged native defects, at one k-point, corrected for their size, and set against HSE06's band edges", "program": "VASP 6.6.1, with our DFT code for the band edges and the permittivity, and pydefect 0.10.1 for the correction", "known_error": "Where two crystals' limits differed by 0.75 eV or more, the one with the lower value had reached the higher measured carrier density in 26 of 26 p-type pairs, mostly against three oxides, and 36 of 47 n-type ones, and in wide gaps the limits can be too hopeful by 0.7 eV or more."}, "notes": ["The limits are from vacancies of Cu, Si and S; interstitial Cu, Si and S; the antisites S on Cu, S on Si, Cu on S, Si on Cu, Cu on Si and Si on S. Net charges are in brackets, with any spin. With its electrons paired, each is taken at its usual charges, or, if it has none, at growing charges of both signs, up to one that is too great for it, and beyond 4 only as far as its ions' full charges lead. Unpaired electrons are tried where one of those states has a level for them. A listed state needn't be the defect's stable one anywhere in the gap, and at a high charge may include carriers that the host traps beside it. The supercell has 48 atoms, and its images lie 9.6 Å apart. There, at one mean-value k-point, away from Γ, VASP relaxed 68 defect structures with PBEsol, and then, with r²SCAN, each defect's best at each charge that it held. A relaxation stops, often at its first step in the second functional, once it is predicted to gain under 4 meV more in the first or 8 meV in the second, and that gain is counted. One that runs out of steps may have up to 50 meV left. The size correction (after Kumagai and Oba) uses a static permittivity of 9.0 to 10.7 by axis.", "A limit is the Fermi level at which the first of these native defects costs nothing, and says nothing of whether a dopant dissolves or is shallow.", "The remaining notes are on the crystal's structure and ground state.", "r²SCAN puts Cu's and Ag's filled d levels too high, so such a compound's gap is typically 0.6 to 1.1 eV too narrow, and can close."], "structure": {"cell": {"a": 6.308, "b": 11.103, "c": 6.288, "beta": 108.32}, "sites": [["Cu", "4a", 0, 0.0875, 0], ["Cu", "4a", 0, 0.2549, 0.4969], ["Si", "4a", 0.0215, 0.4152, 0.0197], ["S", "4a", 0.3716, 0.4158, 0.1168], ["S", "4a", 0.3821, 0.2387, 0.6171], ["S", "4a", 0.387, 0.0758, 0.1442]], "relaxed_in": "r²SCAN", "starting_structure": "a calculated one from the Materials Project"}, "values": {"host_band_gap_eV": 2.46, "p_type_limit_above_valence_band_eV": -0.38, "n_type_limit_below_conduction_band_eV": 1.24, "growth_for_these_limits": "the only one that competing phases leave"}, "ground_state": {"method": "r²SCAN", "program": "our DFT code", "energy_above_hull_meV_per_atom": 6, "magnetic_order": "none"}, "notes_on_the_results": {"notes": ["Aligned by the mean electrostatic potential, HSE06's valence-band top lies 0.72 eV below r²SCAN's, and its conduction-band bottom 0.11 eV above r²SCAN's, whose gap is 1.63 eV with the supercell's settings. HSE06 can make a gap this wide too narrow, and both limits too hopeful. In our tests the limits were up to 0.7 eV too hopeful in main-group oxides and nitrides, and the gaps fell shortest in salts, while those of titanates and a tantalate were about right. The chemical potentials are bounded by the crystal's competing phases, calculated in our DFT code with r²SCAN at 0 K. Any lower form of its own formula is ignored. These energies put the crystal 6 meV per atom above its competing phases of other formulas, which is within the functional's error, so it is taken as level with them, which narrows the chemical potentials' range or fixes them.", "p-type limit: −0.38 eV, counted from the valence-band top into the gap, and so inside the band. Only with the Fermi level there would Si on Cu (3+) cost nothing. In a gap this wide, the error in that edge leaves it open whether p-type doping is hindered. This is with chemical potentials, counted from the elements at 0 K, of −0.03 eV for Cu, −0.28 eV for Si and −1.00 eV for S, in equilibrium with solid Cu₄Si from our own calculations, solid SiS₂ from the Materials Project and solid Cu₅Si₂S₇ (structure by analogy). The limit depends on how stable solid Cu₅Si₂S₇ really is, for which only a predicted structure was used.", "In that growth, with the Fermi level at the valence-band top, the formation energies, in the order in which the donors would pin it, are 1.15 eV for Si on Cu (3+), 0.56 eV for interstitial Cu (+), 1.56 eV for Si on Cu (2+, spin 1/2), 2.42 eV for interstitial Si (2+), 2.71 eV for Cu on S (+), 3.32 eV for interstitial Si (+, spin 1/2) and 3.37 eV for S on Cu (+). Si on Cu (3+) has 4 S at 2.17 to 2.24 Å, where Cu had 4 S at 2.27 to 2.33 Å.", "n-type limit: 1.24 eV, counted from the conduction-band bottom into the gap. With the Fermi level there, the Cu vacancy (−) costs nothing. This is in the same growth. The limit depends on how stable solid Cu₄Si and solid Cu₅Si₂S₇ really are, for which only a predicted structure was used.", "In that growth, with the Fermi level at the conduction-band bottom, the formation energies, in the order in which the acceptors would pin it, are −1.24 eV for the Cu vacancy (−), −1.39 eV for Cu on Si (2−, spin 1/2), −1.69 eV for Cu on Si (3−), −0.47 eV for Si on S (2−), −0.67 eV for the Si vacancy (3−, spin 1/2), −0.54 eV for the Si vacancy (4−), 0.25 eV for the S vacancy (2−), 0.46 eV for the S vacancy (3−, spin 1/2), 0.46 eV for Cu on S (3−), 0.26 eV for Si on S (−, spin 1/2), 1.06 eV for Cu on S (4−, spin 1/2), 0.75 eV for the S vacancy (−, spin 1/2), 1.90 eV for Cu on S (2−, spin 1/2), 1.90 eV for interstitial S (2−), 1.00 eV for Cu on S (−) and 2.58 eV for interstitial S (−, spin 1/2). Where a defect costs more at a greater charge, by these energies it never takes that charge with the Fermi level in the gap. Around the Cu vacancy (−), its 4 nearest S (at first 2.27 to 2.33 Å away) move about 0.05 Å inwards.", "The S vacancy (2+), the S vacancy (+), interstitial Si (4+), interstitial Si (3+), S on Cu (3+), S on Cu (2+), S on Si (2+), S on Si (+), Cu on S (3+) and Cu on S (2+) are left out, since each doesn't hold that charge here, and takes electrons from the valence band or from distant atoms. Whether a defect holds a charge was tested only in PBEsol or r²SCAN, so a state that is left out might be held with the Fermi level between r²SCAN's band edge and HSE06's. The p-type limit lies beyond r²SCAN's own band edge, so such a state could pin the Fermi level sooner. A hole or an electron in a wide orbital that is made of a band's own states is taken to move with that band's edge from r²SCAN to HSE06. The formation energies above include that change, which is 1.44 eV for Cu on S (+) and 0.72 eV for Cu on S (2−, spin 1/2)."]}, "run_times": {"this_property": ["Our DFT code, r²SCAN single point (12 atoms, 45 k-points): 6 s on 4 vCPUs (AMD EPYC 9R45).", "Our DFT code, HSE06 single point with band energies (12 atoms, 45 k-points, bands at 4 k-points): 86 s on 16 vCPUs (AMD EPYC).", "Our DFT code, r²SCAN single point with band energies (12 atoms, 108 k-points, bands at 4 k-points): 20 s on 4 vCPUs (AMD EPYC).", "Our DFT code, r²SCAN DFPT Γ-point phonons, permittivity and Born charges with their ground state (12 atoms, 80 k-points, further k-points of its own for the field's response): 86 s on 16 vCPUs (AMD EPYC).", "pydefect, finite-size charge corrections, 91 runs: 2 to 4 s each on 4 vCPUs, summing to 3.6 min.", "Its runs, timed or not, include those on the perfect crystal, and any on an element, but not those behind its hull of competing phases."]}}